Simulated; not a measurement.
{"formula": "Mg6AlBi", "space_group": "Amm2", "property": "electric field gradients and quadrupole couplings", "method": {"name": "r²SCAN", "program": "dft", "known_error": "In our tests on 74 crystals, 83 quadrupole couplings of various elements lay typically 10% from the measured ones, and within 25% four times in five, though small ones can be far off."}, "notes": ["The gradients are for atoms at rest. Vzz is the tensor's principal value of largest size. A coupling is the size of eQVzz/h, for the isotope's tabulated quadrupole moment Q (Stone, IAEA, INDC(NDS)-0833, 2021, and for Bi arXiv:2503.19488). A site's number counts its element's sites in the structure's order. The gradients are calculated with harder PAW data than usual, which can change the gradients at elements other than Bi by about a tenth.", "Spin–orbit coupling is left out, which can move the gradients at and beside Bi. In our tests it moved some heavy elements' by next to nothing, and Bi's in Bi₂Se₃ by over half."], "caution": "Some of these results are doubtful; see the notes after them.", "structure": {"cell": {"a": 5.145, "b": 6.481, "c": 10.871}, "sites": [["Mg", "2a", 0, 0, 0], ["Mg", "2a", 0, 0, 0.4947], ["Mg", "4d", 0, 0.2358, 0.247], ["Mg", "4e", 0.5, 0.2492, 0.5779], ["Al", "2b", 0.5, 0, 0.3303], ["Bi", "2b", 0.5, 0, 0.8278]], "relaxed_in": "r²SCAN", "starting_structure": "a calculated one from the Alexandria database"}, "values": {"sites": {"Mg1": {"Vzz_1e21_V_per_m2": -0.55, "asymmetry": 0.73, "isotope": "25Mg", "quadrupole_coupling_size_MHz": 2.63, "highest_NQR_line_MHz": 0.726}, "Mg2": {"Vzz_1e21_V_per_m2": 0.11, "asymmetry": 0.77, "isotope": "25Mg", "quadrupole_coupling_size_MHz": 0.547, "highest_NQR_line_MHz": 0.15}, "Mg3": {"Vzz_1e21_V_per_m2": -0.63, "asymmetry": 0.08, "isotope": "25Mg", "quadrupole_coupling_size_MHz": 3.02, "highest_NQR_line_MHz": 0.905}, "Mg4": {"Vzz_1e21_V_per_m2": 0.63, "asymmetry": 0.34, "isotope": "25Mg", "quadrupole_coupling_size_MHz": 3.04, "highest_NQR_line_MHz": 0.892}, "Al": {"Vzz_1e21_V_per_m2": 2.1, "asymmetry": 0.2, "isotope": "27Al", "quadrupole_coupling_size_MHz": 7.44, "highest_NQR_line_MHz": 2.21}, "Bi": {"Vzz_1e21_V_per_m2": -8.59, "asymmetry": 0.88, "Vzz_axis": "along c", "isotope": "209Bi", "quadrupole_coupling_size_MHz": 87.7, "highest_NQR_line_MHz": 13.6}}}, "ground_state": {"method": "r²SCAN", "program": "dft", "energy_above_hull_meV_per_atom": 117, "magnetic_order": "none"}, "notes_on_the_results": {"notes": ["At Bi, a coarser mesh of k-points changes the gradient by 6%.", "By Löwdin's projections, Bi's p orbital along the axis of Vzz holds 1.54 electrons, and the two across it 1.38 each on average. These counts move charge from anions to cations, so they compare only between sites with like neighbours, and to about 0.03 electron. In our tests an imbalance of under 0.2 electron followed the gradient poorly.", "At Mg1, Mg2, Mg3, Mg4 and Al, a coarser mesh of k-points may change the gradient by up to a quarter, or by 0.04 × 10²¹ V/m² where it is small.", "Where the asymmetry is near 1, Vzz's sign and axis say little."]}, "run_times": {"this_property": ["r²SCAN single point with electric field gradients, 2 runs (8 atoms, 800 eV cutoff): 25 s (1,100 k-points) and 65 s (2,160 k-points) on 16 vCPUs.", "r²SCAN single point (8 atoms, 504 k-points): 23 s on 4 vCPUs (AMD EPYC).", "Together these used 26 vCPU-minutes."]}}